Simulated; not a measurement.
{"reaction": "[TiO(C₂O₄)(OH)₂]²⁻ + C₂H₂O₄ ⇌ [Ti(C₂O₄)₂(OH)₂]²⁻ + H₂O", "what": "Exchange of hydroxide, oxide or water for C₂H₂O₄, to give Ti(IV) with 2 × oxalate, at a net charge of −2", "ligand": {"name": "oxalate", "as_a_neutral_molecule": "C₂H₂O₄", "SMILES_without_its_movable_protons,_and_with_its_donors_numbered": "[O-:1]C(=[O:2])C([O-:3])=[O:4]"}, "about": "An equilibrium in water at 25 °C and infinite dilution, of the sort that decides what wet etches, cleans and polishes dissolve and keep in solution. A complex here has one central atom, and is given in its lowest form found, with whatever number of bound waters that has. Ions and ligands are crossed to fill series, so many of these species would really precipitate, polymerise or react further, or form too slowly to be seen, and none of that is considered.", "series": ["Exchange of hydroxide, oxide or water for C₂H₂O₄, to give M(IV) with 2 × oxalate, at a net charge of −2", "Exchange of hydroxide, oxide or water for L, with a charge of 0, to give Ti(IV) with 2 × L, at a net charge of −2", "Exchange of hydroxide, oxide or water for C₂H₂O₄, to give Ti(IV) with n × oxalate, at a net charge of −2", "Exchange of hydroxide, oxide or water for C₂H₂O₄, to give Ti(IV) with 2 × oxalate, at a net charge of q"], "method": {"solvent": "There are two models of the water, both inside a continuum. The fuller one gives each solute 12 explicit outer waters, beyond any that are bound to its centre. The other has no outer waters. The continuum has no hydrogen bonds, and hydrates small or highly charged ions too weakly, so without outer waters a reaction that neutralises charge is often too favourable by many powers of ten.", "structures": "The learned potential OrbMol-v2, with a cheap continuum and corrections from DFT, searched the number of bound waters, the donors, the protons' places, the shape and the conformation. The lowest forms were then relaxed in B3LYP-D4 by PySCF, in C-PCM water with SMD's radii, with def2-SVP on H to F, def2-TZVP on heavier atoms (less the main groups' f functions), and diffuse functions on N, chalcogens and halogens. They were ranked by their free energy in ωB97M-V, the main method, less 8 kJ/mol for each bound water, which is our estimate of its gain from outer waters. The lowest was given outer waters, as were any close second and any likely form with one or two more bound waters, which may last only among outer ones. The lowest of those was then taken, by that method and the potential's vibrations, or by DFT's own where those were in doubt. It's used in every method. The model with no outer waters uses the form from which that cluster was begun, which needn't be its own lowest. Except under its clusters, a species is described below as it is with no outer waters.", "outer_waters": "The learned potential searched about 250 arrangements of the outer waters on that form, and B3LYP-D4 relaxed the whole of the likeliest cluster in which the solute keeps its protons and ligands. Its vibrations are from one-sided differences of DFT's forces, less the potential's estimate of their anharmonic error. A solute X has the chemical potential of X(H₂O)₁₂, less that of (H₂O)₁₂ at a twelfth of the liquid's concentration. One minimum so stands for the liquid's many arrangements. Bound waters may come off as it relaxes, which leaves more than 12 outer ones, and those further ones are subtracted at water's own chemical potential. The solute's conformation isn't searched again among the waters, so it may keep an inner hydrogen bond that they would really open. A free ligand, or an ion with only water's ligands, usually has the mean of two or three independent searches. Any CCSD(T) value with outer waters is ωB97M-V's, plus what CCSD(T) changes in the reaction without them, in which each proton is for this counted as H₃O⁺ less H₂O. There is none if a species has another form among the waters.", "free_energies": "All methods share the terms for nuclear motion: a rigid rotor with B3LYP-D4's unscaled harmonic vibrations, from differences of its forces, with Grimme's free-rotor entropy for modes under about 100 cm⁻¹. Small imaginary wavenumbers, which waters' nearly free turns often give, count as real. The terms include the spin's multiplicity and the symmetry number, which for a complex and its clusters is that of its donors on the nearest ideal polyhedron, halved if it's chiral and its ligand isn't. A linear complex has the whole molecule's, if that is larger. Other forms, conformers and orbital degeneracy aren't counted. Solutes are at 1 mol/L, and water is the pure liquid.", "stand_ins": "So it searched again, with a closed-shell element standing in for the centre, for the forms and outer waters of [TiO(C₂O₄)(OH)₂]²⁻, and for the forms and outer waters of [Ti(C₂O₄)₂(OH)₂]²⁻. DFT relaxed both results with the real element, and the second was taken if it was clearly lower or a new form.", "energies": "Final energies are single points by PySCF, in the def2-TZVPD basis with density fitting, in SMD's continuum of water at 25 °C, with SMD18's radii for Br and I and at least 2 Å for each metal. Elements past Kr have def2's scalar-relativistic core potentials, and there is no other relativity, no spin–orbit coupling and no counterpoise correction. The second continuum is C-PCM, with 1.2 times the van der Waals radii (1.32 Å for H, and at least 2.4 Å for metals) and no surface tensions. The values in a vacuum are on the same structures. There most ions with two or more negative charges don't bind their last electrons, which only the basis holds in. CCSD(T) is a composite estimate of its basis limit in a vacuum, with ωB97M-V's solvation energy added: Hartree–Fock in quadruple zeta, MP2's correlation extrapolated from triple and quadruple zeta (both by PySCF), and Psi4's DLPNO-CCSD(T) less its local MP2 in triple zeta, with its normal cut-offs, but for a tight one on pairs and looser ones on triples. The bases are jun-cc-pV(n+d)Z for H, B to F and Al to Cl, cc-pwCVnZ for the d block, and aug-cc-pwCVnZ less its highest diffuse shell for the heavier p block, with core potentials from Cu on. The d block's outer cores and the heavier p block's d shells are correlated, and other cores are frozen. On 14 small reactions of ours, the local approximation was 0.014 eV (0.6% of their mean size) from canonical CCSD(T) on average, and at most 0.04 eV (3%), and bound every complex a little too weakly. The local approximation can err more for a metal's oxo ions than for other species. On seven such reactions it was within 0.04 eV of canonical CCSD(T) for four, and off by 1.0, 2.2 and 2.3 powers of ten for the rest, the last being for HMnO₄'s pKa with no outer waters, which it puts at −2.0 against the canonical −4.3 (about 50% off).", "water": "With outer waters, a water molecule's chemical potential is the step from (H₂O)₁₂ to (H₂O)₁₃, by the means of about 16 searches of each. Without them, it's that of one molecule in the continuum, at 55.34 mol/L.", "properties": "Charges, spins and Wiberg's bond orders are of ωB97M-V's orbitals in SMD, in intrinsic atomic orbitals that are built on the free atoms' Hartree–Fock orbitals. The frontier levels are that calculation's too, where the lowest empty one is often a diffuse state, and the dipole is about the centre of mass.", "tests": "Of 464 species that were searched again with twice the starts, 13 came out over 14 kJ/mol lower with outer waters, which is 2.5 powers of ten in a constant, and 13 as much higher. The largest fall was 25 kJ/mol. Of 925 searches of outer waters on ions that had several, 1 ended over 25 kJ/mol above their middle one, or the lower of two. Such a stray is left out, but wouldn't be noticed in a complex with a ligand, which nearly always has only one. In 189 reactions with no outer waters, ωB97M-V/def2-QZVPPD was 2.9 kJ/mol from the main method on average (4.2% of their free energies' mean size). In 189 reactions with no outer waters, ωB97M-V by Psi4 was 0.9 kJ/mol from the main method on average (1.3% of their free energies' mean size).", "runs": "The runs below include those on rival forms, whose warnings needn't apply to the forms that are used."}, "results": [{"model": "with 12 outer waters", "equation": "[TiO(C₂O₄)(OH)₂]²⁻ + C₂H₂O₄ ⇌ [Ti(C₂O₄)₂(OH)₂]²⁻ + H₂O", "known_error": "We found too few measured constants of this sort to check it. As a rough guide, this is the check of our binding constants. Against 553 binding constants that were measured, or follow from measured constants, ωB97M-V's values with 12 outer waters were 2.5 powers of ten off on average (50% of their mean size), with a mean error of +1.8.", "scatter": "Independent searches of one solute's outer waters scatter by about 6 kJ/mol, which here is a standard deviation of about 1.5 in the value.", "log₁₀ K of exchange": {"ωB97M-V": 13.5, "PBE0-D3(BJ)": 13.0, "r²SCAN-D4": 12.5}}, {"model": "with no outer waters", "equation": "[TiO(C₂O₄)(OH)₂]²⁻ + C₂H₂O₄ ⇌ [Ti(C₂O₄)₂(OH)₂]²⁻ + H₂O", "known_error": "We found too few measured constants of this sort to check it. As a rough guide, this is the check of our binding constants. Against 553 binding constants that were measured, or follow from measured constants, ωB97M-V's values with no outer waters were 9.3 powers of ten off on average (185% of their mean size), with a mean error of +9.3.", "log₁₀ K of exchange": {"ωB97M-V": 17.5, "PBE0-D3(BJ)": 17.7, "r²SCAN-D4": 18.8, "LC-ωPBE-D3(BJ)": 17.0}, "in_another_continuum": {"ωB97M-V in C-PCM": 20.5}}], "free_energy's_parts_kJ_per_mol": {"ωB97M-V energy in a vacuum": -228.8, "ωB97M-V SMD solvation": 107.9, "B3LYP-D4 nuclear motion, with spin and symmetry": 21.1, "total with no outer waters": -99.8, "ωB97M-V change to the model with outer waters": 22.7, "total with 12 outer waters": -77.2}, "species": [{"species": "[TiO(C₂O₄)(OH)₂]²⁻", "spin": "singlet", "coordination_number": 5, "shape": "distorted square pyramidal", "bonds_to_the_centre": [{"donor": "carboxyl O of C₂O₄", "B3LYP-D4_lengths_Å": [2.105, 2.123], "ωB97M-V_bond_orders": [0.37, 0.36]}, {"donor": "O", "B3LYP-D4_lengths_Å": [1.669], "ωB97M-V_bond_orders": [1.77]}, {"donor": "OH", "B3LYP-D4_lengths_Å": [1.9, 1.918], "ωB97M-V_bond_orders": [0.77, 0.71]}], "ωB97M-V_charges_e": {"Ti": 1.39, "C₂O₄": -1.52, "OH, on average": -0.53, "O": -0.81}, "most_positive_proton": {"on": "O", "ωB97M-V_charge_e": 0.391, "B3LYP-D4_bond_length_Å": 0.968}, "ωB97M-V_levels_eV": {"highest filled": -9.718, "lowest empty": 0.896}, "ωB97M-V_dipole_D": 3.66, "ωB97M-V_SMD_solvation_energy_kJ_per_mol": -813.4, "CCSD_T1_diagnostic": 0.0238, "B3LYP-D4_zero_point_energy_kJ_per_mol": 140.9, "symmetry_number": 1, "searched": {"relaxations by the learned potential": 1320, "constitutions ranked by DFT": 118, "forms that DFT began to relax": 25}, "other_forms": [{"form": "[Ti(C₂O₄)(OH)₄]²⁻", "spin": "singlet", "shape": "octahedral", "donors": {"carboxyl O of C₂O₄": 2, "OH": 4}, "free_energy_above_it_with_no_outer_waters_kJ_per_mol": {"ωB97M-V": 12.1, "PBE0-D3(BJ)": 15.3, "r²SCAN-D4": 5.1, "LC-ωPBE-D3(BJ)": 20.3}}, {"form": "[TiO(C₂O₄)(OH)₂(H₂O)]²⁻", "spin": "singlet", "shape": "octahedral", "donors": {"carboxyl O of C₂O₄": 2, "O": 1, "OH": 2, "H₂O": 1}, "free_energy_above_it_with_no_outer_waters_kJ_per_mol": {"ωB97M-V": 19.4, "PBE0-D3(BJ)": 25.5, "r²SCAN-D4": 19.2, "LC-ωPBE-D3(BJ)": 24.5}}], "forms_compared_with_outer_waters": {"about": "Each is from its own search, and as DFT left it. Their free energies are by ωB97M-V and the learned potential's vibrations, and are unsure by about 10 kJ/mol. ", "forms": [{"form": "[TiO(C₂O₄)(OH)₂]²⁻", "spin": "singlet", "shape": "square pyramidal", "donors": {"carboxyl O of C₂O₄": 2, "OH": 2, "O": 1}, "free_energy_kJ_per_mol": 0}, {"form": "[Ti(C₂O₄)(OH)₄]²⁻", "spin": "singlet", "shape": "octahedral", "donors": {"carboxyl O of C₂O₄": 2, "OH": 4}, "free_energy_kJ_per_mol": 13}]}, "its_clusters_with_outer_waters": [{"hydrogen_bonds_given_to_the_outer_waters": 2, "hydrogen_bonds_taken_from_them": 9, "ωB97M-V_charge_on_them_e": -0.5, "B3LYP-D4_bonds_to_the_centre_Å": {"carboxyl O of C₂O₄": [2.076, 2.117], "O": [1.691], "OH": [1.878, 1.924]}, "ωB97M-V_chemical_potential_less_that_with_no_outer_waters_kJ_per_mol": -14.6}]}, {"species": "C₂H₂O₄", "spin": "singlet", "the_ligands'_movable_protons_are_on": {"carboxyl O": 2}, "most_positive_proton": {"on": "O", "ωB97M-V_charge_e": 0.444, "B3LYP-D4_bond_length_Å": 0.978}, "ωB97M-V_most_negative_donor's_charge_e": -0.55, "ωB97M-V_levels_eV": {"highest filled": -10.83, "lowest empty": 0.26}, "ωB97M-V_dipole_D": 4.28, "ωB97M-V_SMD_solvation_energy_kJ_per_mol": -45.9, "CCSD_T1_diagnostic": 0.0162, "B3LYP-D4_zero_point_energy_kJ_per_mol": 126.8, "symmetry_number": 1, "searched": {"relaxations by the learned potential": 176, "constitutions ranked by DFT": 1, "forms that DFT began to relax": 4}, "its_clusters_with_outer_waters": [{"hydrogen_bonds_given_to_the_outer_waters": 2, "hydrogen_bonds_taken_from_them": 3, "ωB97M-V_charge_on_them_e": 0.19, "ωB97M-V_chemical_potential_less_that_with_no_outer_waters_kJ_per_mol": -1.9}, {"hydrogen_bonds_given_to_the_outer_waters": 2, "hydrogen_bonds_taken_from_them": 2, "ωB97M-V_charge_on_them_e": 0.16, "ωB97M-V_chemical_potential_less_that_with_no_outer_waters_kJ_per_mol": -6.9}, {"hydrogen_bonds_given_to_the_outer_waters": 2, "hydrogen_bonds_taken_from_them": 4, "ωB97M-V_charge_on_them_e": 0.23, "ωB97M-V_chemical_potential_less_that_with_no_outer_waters_kJ_per_mol": -8.8}]}, {"species": "[Ti(C₂O₄)₂(OH)₂]²⁻", "spin": "singlet", "coordination_number": 6, "shape": "distorted octahedral", "opposite_each_other": ["OH and carboxyl O of C₂O₄", "OH and carboxyl O of C₂O₄", "carboxyl O of C₂O₄ and carboxyl O of C₂O₄"], "bonds_to_the_centre": [{"donor": "carboxyl O of C₂O₄", "B3LYP-D4_lengths_Å": [2.016, 2.016, 2.088, 2.09], "ωB97M-V_bond_orders": [0.5, 0.5, 0.39, 0.39]}, {"donor": "OH", "B3LYP-D4_lengths_Å": [1.826, 1.827], "ωB97M-V_bond_orders": [1.01, 1.01]}], "ωB97M-V_charges_e": {"Ti": 1.48, "C₂O₄, on average": -1.39, "OH, on average": -0.35}, "most_positive_proton": {"on": "O", "ωB97M-V_charge_e": 0.412, "B3LYP-D4_bond_length_Å": 0.97}, "ωB97M-V_levels_eV": {"highest filled": -9.932, "lowest empty": 0.3}, "ωB97M-V_dipole_D": 7.68, "ωB97M-V_SMD_solvation_energy_kJ_per_mol": -720.7, "CCSD_T1_diagnostic": 0.0224, "B3LYP-D4_zero_point_energy_kJ_per_mol": 205.2, "symmetry_number": 1.0, "searched": {"relaxations by the learned potential": 616, "constitutions ranked by DFT": 55, "forms that DFT began to relax": 18}, "other_forms": [{"form": "[TiO(C₂O₄)₂]²⁻", "spin": "singlet", "shape": "square pyramidal", "donors": {"carboxyl O of C₂O₄": 4, "O": 1}, "free_energy_above_it_with_no_outer_waters_kJ_per_mol": {"ωB97M-V": 13.2, "PBE0-D3(BJ)": 10.1, "r²SCAN-D4": 20.9, "LC-ωPBE-D3(BJ)": 4.4}}, {"form": "[TiO(C₂O₄)₂(H₂O)₂]²⁻", "spin": "singlet", "shape": "pentagonal bipyramidal", "donors": {"carboxyl O of C₂O₄": 4, "H₂O": 2, "O": 1}, "free_energy_above_it_with_no_outer_waters_kJ_per_mol": {"ωB97M-V": 30.7, "PBE0-D3(BJ)": 40.1, "r²SCAN-D4": 37.6, "LC-ωPBE-D3(BJ)": 32.1}}], "B3LYP-D4_harmonic_wavenumbers_cm⁻¹": "40 48 56 78 97 125 166 180 197 215 237 241 255 294 317 331 338 345 372 447 488 490 506 526 538 586 588 664 668 778 782 852 854 901 911 1292 1295 1398 1414 1687 1691 1706 1721 3794 3798", "B3LYP-D4_atoms_Å": "Ti 0.000 0.000 0.000; O 0.136 -1.751 1.134; C -0.948 -2.285 1.560; O -1.051 -3.316 2.223; C -2.212 -1.467 1.152; O -1.919 -0.415 0.459; O -3.340 -1.817 1.477; O -0.191 -1.362 -1.572; C 0.876 -1.791 -2.138; O 0.945 -2.604 -3.058; C 2.165 -1.156 -1.531; O 1.906 -0.329 -0.571; O 3.281 -1.436 -1.952; O 0.553 0.991 1.432; O -0.513 1.374 -1.088; H 1.125 0.685 2.153; H -1.104 1.315 -1.854", "its_clusters_with_outer_waters": [{"hydrogen_bonds_given_to_the_outer_waters": 2, "hydrogen_bonds_taken_from_them": 9, "ωB97M-V_charge_on_them_e": -0.32, "B3LYP-D4_bonds_to_the_centre_Å": {"carboxyl O of C₂O₄": [2.005, 2.016, 2.109, 2.142], "OH": [1.792, 1.836]}, "ωB97M-V_chemical_potential_less_that_with_no_outer_waters_kJ_per_mol": -6.8}], "the_first_cluster's_B3LYP-D4_atoms_Å": "Ti 0.000 0.000 0.000; O 0.172 -1.322 1.676; C -0.905 -1.714 2.238; O -0.997 -2.480 3.200; C -2.175 -1.104 1.577; O -1.891 -0.240 0.656; O -3.308 -1.427 1.913; O -0.272 -1.846 -0.983; C 0.770 -2.542 -1.247; O 0.802 -3.664 -1.752; C 2.080 -1.801 -0.846; O 1.862 -0.597 -0.443; O 3.181 -2.341 -0.907; O 0.670 1.354 1.043; O -0.545 0.927 -1.433; H 1.359 1.110 1.707; H -1.301 0.744 -2.079; O -4.824 -1.187 -0.516; H -4.420 -1.191 0.376; H -4.792 -0.247 -0.802; O -0.790 3.665 1.088; H -0.596 4.240 1.843; H -0.203 2.875 1.187; O -2.797 -2.178 -2.127; H -1.958 -2.058 -1.631; H -3.518 -1.911 -1.506; O -3.188 2.252 0.825; H -2.778 1.363 0.830; H -2.419 2.860 0.902; O -4.522 1.482 -1.405; H -4.072 1.928 -0.642; H -5.262 2.054 -1.658; O -3.213 -3.186 4.729; H -2.490 -2.901 4.126; H -4.019 -2.855 4.307; O -1.723 -4.767 -2.328; H -0.821 -4.422 -2.140; H -2.277 -3.957 -2.319; O -2.420 -6.285 -0.142; H -2.736 -7.129 -0.496; H -2.179 -5.753 -0.940; O -2.560 0.449 -3.048; H -2.681 -0.514 -2.874; H -3.300 0.875 -2.555; O 4.603 -1.022 1.233; H 5.167 -0.313 0.888; H 4.216 -1.441 0.436; O 2.446 0.008 2.749; H 3.207 -0.312 2.212; H 1.749 -0.658 2.590; O -0.261 3.717 -1.689; H -0.310 2.738 -1.686; H -0.427 3.936 -0.749"}], "run_times": ["a search by a learned potential (OrbMol-v2, with a cheap continuum), with single points by B3LYP-D4 in C-PCM water in PySCF (18 atoms): 225 s on 16 vCPUs (AMD EPYC).", "relaxation of the likeliest forms by B3LYP-D4 in C-PCM water, in PySCF, 6 runs (15 to 21 atoms): 179 to 870 s each on 8 vCPUs (AMD EPYC, Intel Xeon).", "a search by a learned potential (OrbMol-v2, with a cheap continuum), with single points and forces by B3LYP-D4 in C-PCM water in PySCF, 3 runs (21 to 26 atoms): 384 to 997 s each on 16 vCPUs (AMD EPYC, Intel Xeon).", "a search by a learned potential (OrbMol-v2, with a cheap continuum and a closed-shell stand-in for the centre), with single points by B3LYP-D4 in C-PCM water in PySCF (21 atoms): 223 s on 16 vCPUs (AMD EPYC).", "a search by a learned potential (OrbMol-v2, with a cheap continuum and a closed-shell stand-in for the centre), with single points and forces by B3LYP-D4 in C-PCM water in PySCF, 3 runs (21 to 26 atoms): 216 to 1,061 s each on 16 vCPUs (AMD EPYC, Intel Xeon).", "a search by a learned potential (OrbMol-v2, with a cheap continuum), with single points by B3LYP-D4 in C-PCM water in PySCF, 2 runs (3 to 8 atoms): 18 to 63 s each on 8 vCPUs (AMD EPYC).", "relaxation of the likeliest forms by B3LYP-D4 in C-PCM water, in PySCF, 2 runs (3 to 8 atoms): 17 to 76 s each on 4 vCPUs (AMD EPYC).", "vibrations by B3LYP-D4 in C-PCM water, in PySCF, 2 runs (3 to 8 atoms): 5 to 92 s each on 4 vCPUs (AMD EPYC).", "def2-TZVPD single points in PySCF, in four functionals in SMD water, and in ωB97M-V also in C-PCM and a vacuum, 12 runs (3 to 17 atoms): 11 to 990 s each on 4 vCPUs (AMD EPYC).", "vibrations by B3LYP-D4 in C-PCM water, in PySCF, 6 runs (12 to 20 atoms): 133 to 621 s each on 16 vCPUs (AMD EPYC, Intel Xeon).", "a search for forms with more bound waters by a learned potential (OrbMol-v2, with a cheap continuum), with single points by B3LYP-D4 in C-PCM water in PySCF, 2 runs (18 to 20 atoms): 48 to 71 s each on 8 vCPUs (AMD EPYC).", "a search of outer waters by a learned potential (OrbMol-v2, with a cheap continuum), 6 runs (44 to 53 atoms): 619 to 930 s each on 32 vCPUs (AMD EPYC, Intel Xeon).", "relaxation with outer waters by B3LYP-D4 in C-PCM water, in PySCF, 9 runs (44 to 53 atoms): 292 to 1,613 s each on 16 vCPUs (AMD EPYC, Intel Xeon).", "a search of outer waters by a learned potential (OrbMol-v2, with a cheap continuum), with a closed-shell stand-in for the centre, 3 runs (48 to 53 atoms): 1,245 to 1,473 s each on 32 vCPUs (AMD EPYC).", "def2-TZVPD single points in PySCF, in three functionals in SMD water, 4 runs (44 to 48 atoms): 649 to 1,946 s each on 16 vCPUs (AMD EPYC, Intel Xeon).", "def2-TZVPD single points in PySCF, in three functionals in SMD water, 2 runs (51 to 53 atoms): 895 to 1,018 s each on 32 vCPUs (AMD EPYC, Intel Xeon).", "vibrations with outer waters by B3LYP-D4 in C-PCM water, in PySCF, 8 runs (44 to 53 atoms): 1,257 to 2,410 s each on 32 vCPUs (AMD EPYC, Intel Xeon).", "def2-TZVPD single points in PySCF, in four functionals in SMD water, and in ωB97M-V also in C-PCM and a vacuum (20 atoms): 592 s on 8 vCPUs (AMD EPYC)."]}